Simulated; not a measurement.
{"formula": "NbNiGa", "space_group": "F-43m", "property": "effective masses", "method": {"name": "r²SCAN without spin–orbit coupling or phonons, as the bare bands' conductivity masses, averaged over each edge's carriers at 300 K", "program": "The DFT code and BoltzTraP2 26.3.1", "known_error": "We have no test on the edges of a gap that may lie between d levels, whose masses depend strongly on the functional."}, "notes": ["The distance to the next band is the least at one k-point, among the states within 0.1 eV of the edge.", "Spin–orbit coupling splits a degenerate valence top, and in our tests on nine cubic crystals made the holes' density-of-states mass 1.8 times lighter.", "The remaining notes are on the crystal's structure and ground state.", "In an intermetallic compound, boride, carbide or silicide of a transition metal, the gap in r²SCAN can be too wide as well as too narrow."], "structure": {"cell": {"a": 5.71}, "sites": [["Nb", "4a", 0, 0, 0], ["Ni", "4c", 0.25, 0.25, 0.25], ["Ga", "4b", 0.5, 0.5, 0.5]], "relaxed_in": "r²SCAN", "starting_structure": "a calculated one from the Alexandria database"}, "values": {"electron_mass_mₑ": 0.5, "electron_density_of_states_mass_mₑ": 1.3, "effective_density_of_conduction_states_at_300_K_per_cm3": 3.9e+19, "conduction_bottom_at": "X", "distance_to_the_next_conduction_band_eV": 0.7, "hole_mass_mₑ": 0.23, "hole_density_of_states_mass_mₑ": 0.92, "effective_density_of_valence_states_at_300_K_per_cm3": 2.2e+19, "valence_top_at": "X", "distance_to_the_next_valence_band_eV": 0.0}, "ground_state": {"method": "r²SCAN", "program": "dft", "energy_above_hull_meV_per_atom": 0, "magnetic_order": "none"}, "notes_on_the_results": {"notes": ["Two bands meet at the valence top."]}, "run_times": {"this_property": ["r²SCAN single point with band energies, 6 runs (3 atoms, 8×8×8 k-mesh): from 5 s (bands at 86 k-points) to 9 s (bands at 320 k-points) on 4 vCPUs (AMD EPYC), summing to 43 s.", "BoltzTraP2, band interpolation and Boltzmann transport (3 atoms, 3 bands, 442 irreducible k-points): 32 s on 4 vCPUs (AMD EPYC).", "Together these used 5.0 vCPU-minutes."]}}